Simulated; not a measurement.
{"formula": "BiMg2O2(PO4)", "space_group": "Pnma", "property": "point defect", "of": {"defect": "Sn on Bi's site"}, "method": {"name": "DD-RSH-CAM supercell at one k-point, with the atoms held where r²SCAN left them after a search in PBEsol, and corrected for its size", "program": "VASP 6.6.1, with our DFT code for the band gap and the permittivities, and pydefect 0.10.1 for the correction", "known_error": "Seventeen donors' levels were 0.19 eV from measured ones on average, but the six deeper than 0.1 eV were 0.4 off and the worst 1.7."}, "notes": ["Charges from +1 to −1 were calculated, in a supercell of 80 atoms whose images lie 9.4 Å apart. There, at one mean-value k-point, away from Γ, VASP relaxed eight defect structures with PBEsol, and then, with r²SCAN, the best at each charge that the defect held. A relaxation stops, often at its first step in the second functional, once it is predicted to gain under 4 meV more in the first or 8 meV in the second, and that gain is counted. One that runs out of steps may have up to 50 meV left. The size correction (after Kumagai and Oba) uses a static permittivity of 7.6 to 16.2 by axis.", "Only the nearest neighbours are listed, so longer bonds may be left out.", "In our tests on nine oxides of Zn, Cd or main-group metals, DD-RSH-CAM's gap was always wider than the measured one, by 0.7 eV on average. So this gap may be too wide, and levels may lie nearer one edge or both than is given.", "The remaining notes are on the crystal's structure and ground state.", "With spin–orbit coupling a gap in r²SCAN is usually too narrow, so it needn't be nearer the real one than the gap without."], "caution": "Some of these results are doubtful; see the notes after them.", "values": {"host_band_gap_eV": 6.56, "stable_charges": [1, 0, -1], "transition_levels": [{"charges": "+1/0", "above_valence_band_eV": 2.5, "below_conduction_band_eV": 4.06}, {"charges": "0/-1", "above_valence_band_eV": 3.53, "below_conduction_band_eV": 3.02}]}, "structure": {"cell": {"a": 11.901, "b": 5.286, "c": 7.808}, "sites": [["Bi", "4c", 0.0971, 0.25, 0.0088], ["Mg", "4c", 0.4011, 0.25, 0.1906], ["Mg", "4c", 0.4058, 0.25, 0.7984], ["P", "4c", 0.1983, 0.25, 0.4823], ["O", "4c", 0.2551, 0.25, 0.3068], ["O", "4c", 0.284, 0.25, 0.6274], ["O", "8d", 0.0045, 0.5019, 0.8281], ["O", "8d", 0.1245, 0.0077, 0.4946]], "relaxed_in": "r²SCAN", "starting_structure": "a calculated one from the Materials Project"}, "ground_state": {"method": "r²SCAN", "program": "our DFT code", "energy_above_hull_meV_per_atom": 0, "magnetic_order": "none"}, "notes_on_the_results": {"notes": ["VASP then ran DD-RSH-CAM on three of the defect's structures and on the perfect cell, with the atoms held. Those are the states that were stable in r²SCAN or might become so, and the hybrid hasn't tested any other charge. The valence-band top is the perfect cell's highest level, moved by r²SCAN's step from its k-point to the true top, and the gap of 6.6 eV is DD-RSH-CAM's by our DFT code. These values leave out spin–orbit coupling, which narrows the ground state's gap by 0.45 eV. DD-RSH-CAM's share of exact exchange falls from 100% at short range to 30% at long range, which is the inverse of the crystal's electronic permittivity, and is half way between at 0.3 Å.", "As the Fermi level rises through the gap, the defect's charge goes from +1 to 0, then −1. (+1/0) lies 2.50 eV above the valence-band top and 4.06 eV below the conduction-band bottom. (0/−1) lies 3.53 eV above the valence-band top and 3.02 eV below the conduction-band bottom.", "Counting from the valence-band top, the study from r²SCAN's energies, in HSE06's gap of 5.1 eV, has (+1/0) at 1.68 eV; (0/−1) at 2.48 eV. That puts (+1/0) 3.40 eV and (0/−1) 2.60 eV below HSE06's conduction-band bottom.", "At a charge of −1, it has 4 O at 2.23 Å, where Bi had 4 O at 2.19 to 2.23 Å. At a charge of 0, with one unpaired electron and 54% of the atoms' spin on one Sn, it has 4 O at 2.10 Å, where Bi had 4 O at 2.19 to 2.23 Å. At a charge of +1, it has 5 O at 2.00 to 2.41 Å, where Bi had 4 O at 2.19 to 2.23 Å, and lies 0.4 Å off the site.", "At a charge of 0, DD-RSH-CAM leaves a force of 1.1 eV/Å, net of any in the perfect cell, on an atom, so that state might gain up to some tenths of an eV by relaxing.", "The remaining notes are on the crystal's structure and ground state.", "The ground state's band edges weren't searched for again with spin–orbit coupling, so its gap with that may be too wide.", "Without spin–orbit coupling, a wide gap in r²SCAN of an oxide of Bi is typically within about 10% of the measured edge of absorption."]}, "run_times": {"this_property": ["Our DFT code, r²SCAN DFPT permittivity and Born charges with their ground state (40 atoms, 24 k-points, further k-points of its own for the field's response): 60 s on 16 vCPUs (AMD EPYC).", "Our DFT code, RPA@r²SCAN dielectric matrix at one q-point with its ground state (40 atoms, 2 k-points, 2,049 empty bands, 150 eV screening cutoff): 2.9 min on 16 vCPUs (Intel Xeon).", "Our DFT code, DD-RSH-CAM single point (40 atoms, 18 k-points): 2.9 min on 16 vCPUs (Intel Xeon).", "Our DFT code, DD-RSH-CAM's screened stand-in single point with band energies (40 atoms, 18 k-points, bands at 3 k-points): 4.4 min on 16 vCPUs (Intel Xeon).", "Our DFT code, r²SCAN single point (40 atoms, 24 k-points): 18 s on 4 vCPUs (AMD EPYC).", "Our DFT code, HSE06 single point with band energies (40 atoms, 18 k-points, bands at 3 k-points): 3.0 min on 16 vCPUs (AMD EPYC).", "Our DFT code, r²SCAN single point with band energies (40 atoms, 54 k-points, bands at 4 k-points): 22 s on 16 vCPUs (Intel Xeon).", "Our DFT code, r²SCAN DFPT Γ-point phonons, permittivity and Born charges with their ground state (40 atoms, 24 k-points, further k-points of its own for the field's response): 3.3 min on 16 vCPUs (AMD EPYC).", "pydefect, finite-size charge corrections, 9 runs: 2 to 3 s each on 4 vCPUs, summing to 21 s.", "Its runs, timed or not, include those on the perfect crystal, and the semilocal search for the defect's structures."]}}